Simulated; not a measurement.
{"material": "amorphous Sc₀.₈Ti₀.₂O₁.₆ on GaN", "family": "amorphous insulators on GaN and silicon carbide", "design": {"channel": "GaN", "host": "Sc", "guest": "Ti", "share": 0.2, "nitrogen": 0}, "what": "band alignment of amorphous Sc₀.₈Ti₀.₂O₁.₆ on GaN(0001)", "method": "The line-up is the mean of 10 stacks in r²SCAN, and the insulator's edges are the median of 6 vibrating cells in dielectric-dependent PBE0. All were quenched with the learned potential PET-MAD. The channel's edges are HSE06's, with spin–orbit coupling. The code is our DFT code, but for the channel's lattice and spin–orbit shift and the permittivity, which are VASP's. The interfaces are abrupt, with no interlayer. A stack has a gap if r²SCAN gives it over 0.3 eV at its one k-point. The others are averaged in, and the barriers are unsound if they are the majority. The optical permittivity is from r²SCAN in VASP.", "check_against_measurements": {"summary": "Barriers for holes were compared with 18 photoemission values from three groups, mostly of simple oxides on GaN. A change of insulator within one group's values was 0.63 eV off, against 1.03 eV for predicting no change, but among the metal oxides alone it was hardly better than predicting no change. Barriers for electrons failed the same check (1.6 eV off, no better than no change), and oxynitrides, the interface's own dipole and the other properties are unchecked.", "properties": {"barrier for holes": {"bar": "missed, with an error in a change of 0.63 eV, where 0.5 was allowed and predicting no change gives 1.03", "least_change_taken_as_resolved": "0.65 eV"}}, "failed": {"barrier for electrons": "an error in a change of 1.63 eV, against a bar of 0.50 and 1.60 for predicting no change"}}, "known_limit": "Against 12 measured cases on GaN and SiC, ten of this method's conduction edges were within about 0.8 eV, as often high as low. MgO's was about 3 eV too low, and that of an oxide of Al and Ti 1.5 eV too high. So a change in the barrier for electrons between insulators was no better than predicting none.", "caveats": ["By our own rule, a cell is partly crystallised if its cations' strongest Bragg peak is over half a perfect crystal's. Glassy ones have 0.15 to 0.4 of it, and some lie between.", "The hybrid's gaps of these glasses can miss those of real films by about 2 eV either way. Silica's is 9.9 eV against a measured 8.9 (Afanas'ev and Stesmans, 2000), and MgO's barriers on GaN are 2.3 eV for holes and 0.1 for electrons, against a measured 1.2 and 2.8 (Supardan and colleagues, 2019)."], "percent_of_stacks_with_a_gap": 100.0, "channel_gap_ev": 3.154, "values": {"electron_barrier_ev": 1.505, "hole_barrier_ev": 0.878, "insulator_gap_ev": 5.537, "density_g_cm3": 3.594, "optical_permittivity": 4.29}, "standard_errors_of_sampling": {"electron_barrier_ev": 0.126, "hole_barrier_ev": 0.109, "insulator_gap_ev": 0.132, "density_g_cm3": 0.029, "optical_permittivity": 0.053}, "partly_crystallised_but_counted_with_the_rest": {"stacks": "1 of 10", "cells_of_the_glass": "0 of 6"}, "definitions": "The barrier for holes is the channel's valence edge less the insulator's, and that for electrons is the insulator's conduction edge less the channel's. By our own rule, the glass's valence edge passes over one filled level for every 20 anions, which in oxides usually puts it 0.2 to 0.7 eV under the highest, and with nitrogen can put it further. Its conduction edge passes over up to as many empty levels that are spread over fewer than ten atoms.", "run_times": ["r²SCAN and HSE06 on the channel's crystal in our DFT code (4 atoms): 11 s on 16 vCPUs (Intel Xeon).", "melt, quench and vibrations of the glass with PET-MAD, 6 runs (104 atoms): 1,713 to 5,032 s each on 4 vCPUs (AMD EPYC).", "r²SCAN relaxation of the glass in our DFT code, 6 runs (104 atoms): 136 to 363 s each on 16 vCPUs (AMD EPYC).", "levels of the glass in our DFT code, once with HSE06 and twice with dielectric-dependent PBE0, 6 runs (104 atoms): 237 to 515 s each on 16 vCPUs (AMD EPYC, Intel Xeon).", "melt and quench of the insulator on the channel with PET-MAD, 10 runs (294 atoms): 732 to 5,197 s each on 16 vCPUs (AMD EPYC, Intel Xeon).", "r²SCAN relaxation of the stack in our DFT code, 10 runs (384 atoms): 395 to 773 s each on 16 vCPUs (AMD EPYC, Intel Xeon)."]}